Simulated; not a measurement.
{"formula": "Li3VO4·6H2O", "space_group": "R3", "property": "electronic permittivity and Born charges", "method": {"name": "HSE06 perturbation theory, with the ions held, on the structure from r²SCAN", "program": "dft", "known_error": "In our tests of HSE06 on 19 crystals without moments, the electronic permittivity was typically 2% from the measured one, and at worst 35% too low, but no tested crystal was molecular or hydrogen-bonded."}, "notes": ["The indices and the reflectance, at normal incidence, hold well below the gap and above the vibrations, and the polarisability is by Clausius and Mossotti's relation. A single permittivity is a mean over directions, and the single index and the reflectance follow from the mean electronic permittivity. The principal indices are listed lowest first, and the birefringence is their spread.", "Tensors have x along a and y in the plane of a and b, and a Born tensor is that of the atom at its site's listed position, with a row for each direction of the field. An element's sites are numbered in the structure's order.", "The structure's stability wasn't tested in HSE06.", "The remaining notes are on the crystal's structure and ground state.", "In a chromate or an alkali metal's vanadate, the gap in r²SCAN can be too wide, as four were by 15 to 23% in our tests."], "structure": {"cell": {"a": 9.581, "c": 8.663}, "sites": [["Li", "9b", 0.0385, 0.8146, 0], ["V", "3a", 0, 0, 0.564], ["O", "3a", 0, 0, 0.3662], ["O", "9b", 0.0102, 0.7609, 0.2242], ["O", "9b", 0.1646, 0.4624, 0.6022], ["O", "9b", 0.1822, 0.0344, 0.6323], ["H", "9b", 0.0017, 0.8491, 0.2767], ["H", "9b", 0.0854, 0.3462, 0.618], ["H", "9b", 0.1191, 0.781, 0.2553], ["H", "9b", 0.1726, 0.4724, 0.4873]], "relaxed_in": "r²SCAN", "starting_structure": "a calculated one from the Materials Project"}, "values": {"electronic_permittivity": 2.39, "refractive_index": 1.54, "principal_refractive_indices": [1.543, 1.545, 1.545], "birefringence": 0.003, "reflectance_below_the_gap": 0.046, "electronic_polarisability_Å3_per_formula_unit": 17.3, "electronic_permittivity_tensor": [[2.39, 0, 0], [0, 2.39, 0], [0, 0, 2.38]], "born_charges_e": [{"site": "Li", "mean": 1.01, "tensor": [[0.94, 0, 0.06], [0, 1.05, -0.04], [0.08, -0.09, 1.06]]}, {"site": "V", "mean": 3.47, "tensor": [[3.46, -0.01, 0], [0.01, 3.46, 0], [0, 0, 3.48]]}, {"site": "O1", "mean": -1.9, "tensor": [[-1.2, 0.07, 0], [-0.07, -1.2, 0], [0, 0, -3.29]]}, {"site": "O2", "mean": -1.26, "tensor": [[-1.6, 0.13, 0.04], [0.34, -1.05, -0.07], [0.3, -0.27, -1.12]]}, {"site": "O3", "mean": -1.26, "tensor": [[-0.91, 0.13, 0.1], [-0.05, -1.49, 0.5], [0.04, 0.17, -1.37]]}, {"site": "O4", "mean": -1.84, "tensor": [[-2.95, -0.35, -0.81], [-0.3, -1.23, -0.15], [-0.67, -0.16, -1.34]]}, {"site": "H1", "mean": 0.73, "tensor": [[0.59, -0.45, -0.32], [-0.41, 0.85, 0.37], [-0.47, 0.66, 0.73]]}, {"site": "H2", "mean": 0.73, "tensor": [[0.31, -0.09, -0.01], [0.15, 1.58, -0.2], [-0.01, -0.1, 0.3]]}, {"site": "H3", "mean": 0.68, "tensor": [[1.56, 0.12, 0.25], [-0.2, 0.21, -0.08], [-0.01, -0.05, 0.27]]}, {"site": "H4", "mean": 0.68, "tensor": [[0.31, 0, -0.15], [0.01, 0.33, -0.62], [-0.07, -0.22, 1.41]]}]}, "ground_state": {"method": "r²SCAN", "program": "dft", "energy_above_hull_meV_per_atom": 5, "magnetic_order": "none"}, "run_times": {"this_property": ["HSE06 single point (26 atoms, 3×3×3 k-mesh): 24 s on 16 vCPUs (Intel Xeon).", "HSE06 DFPT permittivity and Born charges with their ground state (26 atoms, 3×3×3 k-mesh, further k-points of its own for the field's response): 40 s on 16 vCPUs (AMD EPYC).", "Together these used 17 vCPU-minutes."]}}